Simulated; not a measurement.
{"formula": "Ba2ThMg2Bi4", "space_group": "C2/m", "property": "Bader charges", "method": {"name": "r²SCAN+rVV10, with Bader's analysis of the density", "program": "our DFT code", "known_error": "In our tests on over 100 crystals, our DFT code's and VASP's mean charges of an element differed by 0.01 e in the median, and by about 0.3 e at most, in perchlorates, where our DFT code's match a calculation with all the electrons."}, "notes": ["Sites are numbered by element in the order of the structure's list, and are given only where an element's atoms differ by 0.05 e or more.", "A Bader charge is not an oxidation state: in a salt it's usually smaller, and in an alloy it also counts how the atoms share the space.", "Our own script averages the atoms' charges, and gives any maximum of the density on a bond between two like atoms of a non-metal or metalloid to those atoms.", "The values leave out spin–orbit coupling.", "The remaining notes are on the crystal's structure and ground state.", "The ground state's two gaps alone don't show whether spin–orbit coupling has inverted the bands.", "Without spin–orbit coupling, the gap in r²SCAN+rVV10 of a compound of Pb, Bi or Po can be far wider than the real one, as it is in PbTe and Bi₂Te₃.", "With spin–orbit coupling a gap in r²SCAN+rVV10 is usually too narrow, unless the bands are inverted, so it needn't be nearer the real one than the gap without."], "values": {"mean_charges_e": {"Ba": 1.31, "Th": 1.76, "Mg": 1.49, "Bi": -1.84}, "charges_of_unlike_sites_e": {"Bi1": -2.0, "Bi2": -1.68}, "mean_basin_volumes_Å3": {"Ba": 30.8, "Th": 26.4, "Mg": 8.1, "Bi": 52.8}}, "structure": {"cell": {"a": 17.03, "b": 4.68, "c": 8.415, "beta": 109.92}, "sites": [["Ba", "4i", 0.1303, 0, 0.5684], ["Th", "2a", 0, 0, 0], ["Mg", "4i", 0.3225, 0, 0.0098], ["Bi", "4i", 0.2054, 0, 0.2091], ["Bi", "4i", 0.4886, 0, 0.2577]], "relaxed_in": "r²SCAN+rVV10", "starting_structure": "a calculated one from the Alexandria database"}, "ground_state": {"method": "r²SCAN+rVV10", "program": "our DFT code", "energy_above_hull_meV_per_atom": 13, "magnetic_order": "none"}, "run_times": {"this_property": ["Our DFT code, r²SCAN+rVV10 single point with Bader charges (9 atoms, 135 k-points): 22 s on 16 vCPUs (Intel Xeon)."]}}